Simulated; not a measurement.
{"formula": "V2RhPt5", "space_group": "Amm2", "property": "relaxed structure and formation energy", "method": {"name": "r²SCAN", "program": "dft", "known_error": "On magnetic metals in our tests, it missed measured formation enthalpies by 0.08 eV per atom and volumes by 2% on average. Its competing phases and elements may have used any of our builds. Put on one zero, their energies agreed within 0.13 meV per atom in nine of ten, but about one magnetic run in fifty ended in another state."}, "notes": ["A learned potential took the relaxation's first steps, and DFT finished it. No distortion of lower symmetry was looked for, except any that an order of spins or orbitals brings, so the crystal may be unstable against one.", "The values with spin–orbit coupling rest on a further run, with no atom moved and the spins started along c. All the others leave it out.", "The hull is built from a list of measured and predicted phases of these elements, in the same method. Most of those were relaxed by a learned potential and then loosely by DFT, which in a few left the potential's cell as it was.", "In our tests the cohesive energies of 22 transition metals missed by 0.4 eV per atom on average, and a compound carries its elements' errors in proportion.", "The states at the Fermi level are averaged over about 0.1 eV.", "A label such as V1 counts that element's sites, in the structure's order.", "The formation energy is relative to bcc V, fcc Rh and fcc Pt.", "Our list of phases has no other structure of this formula, so none was compared.", "r²SCAN can give a metal moments that are too large, or that the real one lacks, and can choose the wrong order."], "caution": "Some of these results are doubtful; see the notes after them.", "structure": {"cell": {"a": 4.445, "b": 5.47, "c": 9.544}, "sites": [["V", "2a", 0, 0, 0], ["V", "2b", 0.5, 0, 0.3375], ["Rh", "2a", 0, 0, 0.4991], ["Pt", "2b", 0.5, 0, 0.8382], ["Pt", "4d", 0, 0.2453, 0.2518], ["Pt", "4e", 0.5, 0.2493, 0.0832]], "relaxed_in": "r²SCAN", "before_relaxation": {"source": "a calculated one from the Open Quantum Materials Database", "space_group": "Amm2", "cell": {"a": 4.424, "b": 5.495, "c": 9.551}, "sites": [["V", "2a", 0, 0, 0], ["V", "2b", 0.5, 0, 0.3356], ["Rh", "2a", 0, 0, 0.498], ["Pt", "2b", 0.5, 0, 0.8376], ["Pt", "4d", 0, 0.2439, 0.2515], ["Pt", "4e", 0.5, 0.2487, 0.0813]]}}, "values": {"formation_energy_eV_per_atom": -0.487, "energy_above_hull_meV_per_atom": 22, "cohesive_energy_eV_per_atom": 5.89, "band_gap_eV": 0.0, "states_at_fermi_level_per_eV_per_atom": 0.93, "unenhanced_sommerfeld_coefficient_mJ_per_K2_per_mol_of_atoms": 2.2, "density_g_per_cm3": 16.89, "volume_Å3_per_atom": 14.5, "magnetic_order": "ferromagnetic", "kind_of_order_is_decided_in_this_method": false, "net_moment_μB_per_formula_unit": 1.34, "formation_energy_with_spin_orbit_eV_per_atom": -0.478, "band_gap_with_spin_orbit_eV": 0.0, "states_at_fermi_level_with_spin_orbit_per_eV_per_atom": 0.96, "dimensions_of_bonding": 3, "is_polar": true, "nearest_neighbours_Å": {"Pt–Pt": 2.68, "V–Pt": 2.71, "V–Rh": 2.71}, "neighbours": {"V1": "10 Pt (2 at 2.71, 4 at 2.73 and 4 at 2.75 Å) and 2 Rh at 2.73 Å [anticuboctahedron]", "V2": "2 Rh at 2.71 Å and 10 Pt (6 at 2.72, 2 at 2.73 and 2 at 2.78 Å) [anticuboctahedron]", "Rh": "4 V (2 at 2.71 and 2 at 2.73 Å) and 8 Pt (2 at 2.71, 4 at 2.73 and 2 at 2.79 Å) [anticuboctahedron]", "Pt1": "4 V (2 at 2.71 and 2 at 2.73 Å) and 8 Pt (2 at 2.71, 4 at 2.75 and 2 at 2.79 Å) [anticuboctahedron]", "Pt2": "6 Pt at 2.68 to 2.79 Å, 2 Rh at 2.71 and 2.79 Å and 4 V (2 at 2.72 and 2 at 2.75 Å) [anticuboctahedron]", "Pt3": "6 Pt at 2.71 to 2.79 Å, 4 V (1 at 2.72, 2 at 2.73 and 1 at 2.78 Å) and 2 Rh at 2.73 Å [anticuboctahedron]"}, "shortest_distances_of_other_pairs_Å": {"V–V": 3.85}, "lowest_mixture_of_other_formulas": [{"formula": "VPt3", "space_group": "Pm-3m", "share_of_atoms": 0.8, "formation_energy_eV_per_atom": -0.524, "structure_is_from": "the Materials Project"}, {"formula": "V2Rh5Pt", "space_group": "Amm2", "share_of_atoms": 0.2, "formation_energy_eV_per_atom": -0.453, "structure_is_from": "OQMD"}], "energy_above_that_mixture_meV_per_atom": 22}, "notes_on_the_results": {"notes": ["The magnetic order is undecided, since the lowest states are too close to rank with confidence."]}, "run_times": {"relaxation_and_ground_state": ["The learned potential PET-OMat, first guess at the structure, which DFT may not use (8 atoms): 9 s on 4 vCPUs (Intel Xeon).", "r²SCAN single point (8 atoms, 96 k-points, spin-polarised): 55 s on 4 vCPUs (Intel Xeon).", "r²SCAN relaxation, 3 runs (spin-polarised): from 18 s (8 atoms, 336 k-points, 4 steps) to 31 s (16 atoms, 180 k-points, 5 steps) on 16 vCPUs (AMD EPYC), summing to 70 s.", "r²SCAN single point, 7 runs (8 atoms, light settings): from 14 s (360 k-points) to 39 s (448 k-points, spin-polarised) on 4 vCPUs, summing to 3.6 min.", "r²SCAN single point, 16 runs (spin-polarised): from 18 s (8 atoms, 768 k-points) to 71 s (16 atoms, 224 k-points, light settings) on 16 vCPUs (AMD EPYC), summing to 8.8 min.", "r²SCAN single point with band energies (8 atoms, 768 k-points, bands at 311 k-points, spin-polarised): 48 s on 16 vCPUs (AMD EPYC).", "r²SCAN single point with density of states (8 atoms, 189 k-points, 1,512-point k-mesh for the density of states, spin-polarised): 19 s on 16 vCPUs (AMD EPYC).", "r²SCAN+SOC single point with density of states (8 atoms, 189 k-points, 1,512-point k-mesh for the density of states): 55 s on 16 vCPUs (AMD EPYC).", "Together these used 3.5 vCPU-hours."]}}